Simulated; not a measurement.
{"formula": "Zr6C2O", "space_group": "Pnnm", "property": "Bader charges", "method": {"name": "r²SCAN, with Bader's analysis of the density", "program": "our DFT code", "known_error": "In our tests on over 100 crystals, our DFT code's and VASP's mean charges of an element differed by 0.01 e in the median, and by about 0.3 e at most, in perchlorates, where our DFT code's match a calculation with all the electrons."}, "notes": ["Sites are numbered by element in the order of the structure's list, and are given only where an element's atoms differ by 0.05 e or more.", "A Bader charge is not an oxidation state: in a salt it's usually smaller, and in an alloy it also counts how the atoms share the space.", "Our own script averages the atoms' charges, and gives any maximum of the density on a bond between two like atoms of a non-metal or metalloid to those atoms.", "Electrons between the atoms, as in an electride, count as an atom's unless the density has a maximum there."], "values": {"mean_charges_e": {"Zr": 1.02, "C": -2.32, "O": -1.5}, "charges_of_unlike_sites_e": {"Zr1": 1.19, "Zr2": 0.94}, "mean_basin_volumes_Å3": {"Zr": 18.2, "C": 15.3, "O": 11.0}}, "structure": {"cell": {"a": 5.338, "b": 5.688, "c": 9.919}, "sites": [["Zr", "4g", 0.2322, 0.1668, 0], ["Zr", "8h", 0.2469, 0.1712, 0.3349], ["C", "4e", 0, 0, 0.168], ["O", "2c", 0, 0.5, 0]], "relaxed_in": "r²SCAN", "starting_structure": "a calculated one from the Alexandria database"}, "ground_state": {"method": "r²SCAN", "program": "our DFT code", "energy_above_hull_meV_per_atom": 69, "magnetic_order": "none"}, "run_times": {"this_property": ["Our DFT code, r²SCAN single point with Bader charges (18 atoms, 320 k-points): 20 s on 16 vCPUs (AMD EPYC)."]}}